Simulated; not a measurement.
{"formula": "LaNiRh2Ga4", "space_group": "R-3m", "property": "Bader charges", "method": {"name": "r²SCAN, with Bader's analysis of the density", "program": "our DFT code", "known_error": "In our tests on over 100 crystals, our DFT code's and VASP's mean charges of an element differed by 0.01 e in the median, and by about 0.3 e at most, in perchlorates, where our DFT code's match a calculation with all the electrons."}, "notes": ["Sites are numbered by element in the order of the structure's list, and are given only where an element's atoms differ by 0.05 e or more.", "A Bader charge is not an oxidation state: in a salt it's usually smaller, and in an alloy it also counts how the atoms share the space.", "Our own script averages the atoms' charges, and gives any maximum of the density on a bond between two like atoms of a non-metal or metalloid to those atoms.", "Electrons between the atoms, as in an electride, count as an atom's unless the density has a maximum there."], "structure": {"cell": {"a": 4.196, "c": 26.7}, "sites": [["La", "3a", 0, 0, 0], ["Ni", "3b", 0, 0, 0.5], ["Rh", "6c", 0, 0, 0.227], ["Ga", "6c", 0, 0, 0.1326], ["Ga", "6c", 0, 0, 0.4068]], "relaxed_in": "r²SCAN", "starting_structure": "a calculated one from the Alexandria database"}, "values": {"mean_charges_e": {"La": 1.46, "Ni": -0.15, "Rh": -0.99, "Ga": 0.17}, "charges_of_unlike_sites_e": {"Ga1": 0.49, "Ga2": -0.16}, "mean_basin_volumes_Å3": {"La": 23.7, "Ni": 11.8, "Rh": 19.8, "Ga": 15.1}}, "ground_state": {"method": "r²SCAN", "program": "our DFT code", "energy_above_hull_meV_per_atom": 58, "magnetic_order": "none"}, "run_times": {"this_property": ["Our DFT code, r²SCAN single point with Bader charges (8 atoms, 722 k-points): 34 s on 4 vCPUs (AMD EPYC)."]}}